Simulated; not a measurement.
{"material": "amorphous SiO₂/largely crystalline HfO₂ with an oxide layer of 50% Hg and 50% Sc", "family": "dipole layers between amorphous silica and largely crystalline hafnia", "design": {"dopant": "Sc", "codopant": "Hg", "share": 50}, "added_cations_1e14_per_cm2": {"Hg": 3.63, "Sc": 3.63}, "method": "Learned potentials made this structure. NEP89 quenched the two films, and PET-MAD relaxed them, and then, with every mass set to 25 u, melted the middle of the stack at 5000 K, held it at 3200 K for 4.5 ps, cooled it to 1400 K in 9 ps and then to 100 K, and relaxed it. r²SCAN at 500 eV (PAW, Γ point, dipole correction) then relaxed it for up to 12 steps, towards 0.12 eV/Å. Atoms tagged 0 stayed where the potentials put them, and those tagged 2 moved as one body. The undoped stacks' and crystalline oxides' values were calculated beforehand in the DFT code, with the same PAW files. A threshold shift is the vacuum step of a blank, which is the same stack with a layer of HfO₂, less this stack's.", "check_against_measurements": "This method missed its check: for six elements, differences between mean shifts were 0.32 V off, where 0.25 was allowed and predicting no change gives 0.44. That supports a large change's direction, and not its size. The other quantities are unchecked. No measured shift was compared for Hg. Measured with Sc alone, in other stacks: −0.05 V for a whole film of its oxide, with fixed charge taken out (Adachi et al., ECS Transactions 11(4), 157, 2007).", "limits": "There is no silicon channel, gate metal or fixed charge, and the layer was put at the interface by hand. The potentials have no explicit long-range electrostatics. PET-MAD's energies favour large dipoles more than r²SCAN's do, so it probably exaggerates differences between layers. The slab's free faces can set its gap. The melt's height is fixed by an assumed volume for each oxide, which the added thickness mostly repeats.", "note": "This is one small glass. Its step scatters from glass to glass by 0.6 to 1.2 V, depending on the layer, so only the mean of many is a prediction. A state's shares are as the DFT code divides it among the atoms, and another division would give other shares.", "zero_of_the_shifts": "The blank only adds HfO₂ to HfO₂, which should shift nothing, yet its vacuum step lies 0.26 ± 0.05 V from that of the stack with no layer, for an unknown cause. So the zero of these shifts is unsure by about that much, and those from the blank were mostly more negative than the measured ones.", "r2SCAN": {"vacuum_step_hafnia_less_silica_eV": -1.458, "slab_gap_eV": 0.423, "highest_filled_state_shares": {"Si": 0.0, "O": 0.94, "Hf": 0.05, "Sc": 0.01, "Hg": 0.0}, "lowest_empty_state_shares": {"Si": 0.0, "O": 0.97, "Hf": 0.02, "Sc": 0.01, "Hg": 0.0}, "threshold_shift_V": -0.847, "largest_force_left_eV_per_angstrom": 0.881, "dopants": {"Hg": {"effective_coordination_number": 1.57, "oxygen_bond_angstrom": 2.053, "share_of_its_oxygens_on_Si": 0.83, "share_of_its_oxygens_on_Hf": 0.17}, "Sc": {"effective_coordination_number": 4.69, "oxygen_bond_angstrom": 2.039, "share_of_its_oxygens_on_Si": 0.58, "share_of_its_oxygens_on_Hf": 0.53}}, "Si_O_Si_bridges": 36, "oxygens_on_one_Si": 24, "O_O_bonds": 0}, "structure_from_the_learned_potentials": {"cell_angstrom": [10.5, 10.5, 29.0], "elements": "Si O Si Si Si O O Si O O Si O O O O O Si O Si O O O O Si O Si Si O O O O Si O O O Si Si Si O O O Si Si Si Si O Si O O O O O O Si O O Si O O O O O O O O O Si O O Si O O Hf Hf O O O O Hf O Hf O O O O O O O Hf O O O O Hf Hf O O O Hf Hf O O Hf Hf O O O Hf O O O O O O O Hf Hf O Hf O O O O O O O O Hf O Hf O Hf Hf O O Hf O Hf O Hf O Hf Hf O O O Sc O Sc Sc O Hg O O Hg Hg Hg O O Sc O O", "tags": "000101000001100001110101011000110100001110110110101011000011010011101011212221211122111211212222122122212211221122212211112211121211211221221111111111111111111111", "positions_angstrom": [[4.517, 4.554, 6.258], [3.075, 4.313, 6.951], [4.161, 9.939, 6.275], [7.364, 8.881, 12.664], [8.043, 7.101, 6.34], [4.215, 0.331, 10.307], [4.951, 3.144, 5.601], [3.866, 0.668, 8.756], [1.1, 3.578, 8.618], [8.564, 9.489, 8.706], [5.426, 1.963, 6.618], [9.89, 10.004, 10.821], [0.609, 0.723, 12.867], [9.339, 2.092, 8.346], [1.422, 2.11, 6.51], [8.844, 5.83, 5.744], [1.598, 0.598, 7.091], [8.561, 9.554, 13.521], [3.514, 9.768, 11.407], [7.985, 1.261, 10.195], [9.036, 8.365, 6.402], [6.352, 0.353, 15.889], [6.899, 2.22, 7.184], [0.298, 3.636, 18.872], [2.257, 0.732, 8.57], [6.725, 6.136, 11.359], [8.404, 10.22, 10.204], [7.51, 6.721, 7.838], [4.508, 1.939, 7.972], [8.569, 0.456, 6.449], [3.322, 5.744, 10.32], [8.622, 6.908, 16.284], [5.689, 4.797, 7.364], [5.282, 6.034, 12.123], [2.621, 10.382, 6.055], [6.006, 6.187, 8.137], [9.541, 4.578, 6.459], [8.461, 1.982, 6.965], [2.848, 6.405, 12.836], [6.164, 6.133, 9.774], [7.284, 9.532, 11.156], [9.264, 9.726, 7.239], [5.564, 1.785, 16.263], [3.837, 6.637, 11.554], [1.624, 3.633, 7.065], [1.953, 9.816, 10.983], [0.611, 9.945, 11.851], [5.227, 0.574, 5.803], [4.007, 8.222, 11.203], [0.638, 4.596, 6.2], [3.699, 10.278, 12.908], [5.017, 7.252, 7.416], [9.358, 7.156, 14.885], [2.77, 5.34, 14.102], [9.304, 4.631, 8.093], [4.519, 5.859, 5.267], [5.155, 7.275, 5.79], [0.322, 10.137, 7.284], [9.655, 7.166, 17.548], [4.42, 1.569, 15.143], [6.736, 7.377, 5.406], [1.721, 2.916, 18.318], [4.384, 8.617, 5.368], [4.37, 9.854, 7.914], [10.166, 5.818, 12.145], [9.812, 3.681, 10.531], [9.298, 4.508, 11.86], [8.979, 3.137, 5.943], [4.073, 5.544, 15.092], [10.008, 3.449, 8.978], [6.707, 2.982, 16.157], [9.532, 3.478, 13.085], [3.674, 2.887, 22.213], [2.021, 6.513, 19.528], [8.917, 1.476, 21.728], [3.676, 1.514, 23.688], [1.927, 4.004, 21.911], [5.537, 4.68, 18.221], [0.175, 2.89, 22.208], [7.091, 2.736, 20.039], [5.625, 1.092, 19.639], [7.37, 7.933, 16.511], [5.423, 1.476, 21.727], [3.672, 6.774, 23.658], [3.704, 2.627, 20.081], [2.262, 3.886, 13.685], [7.131, 0.069, 20.416], [1.929, 9.261, 21.899], [5.535, 6.41, 19.479], [3.741, 5.336, 19.976], [7.175, 4.335, 23.732], [0.226, 0.162, 19.369], [3.671, 4.332, 23.733], [0.178, 8.144, 22.179], [5.423, 5.482, 23.297], [8.923, 4.002, 21.916], [7.009, 7.834, 20.089], [3.68, 9.57, 23.717], [8.927, 0.22, 23.305], [10.196, 10.055, 14.632], [5.422, 4.002, 21.921], [0.177, 4.335, 23.726], [7.177, 8.141, 22.184], [3.716, 3.913, 18.517], [0.174, 6.774, 23.651], [5.42, 6.729, 21.705], [5.636, 9.938, 18.298], [0.337, 9.222, 17.743], [5.432, 9.259, 21.902], [1.927, 6.734, 21.701], [10.439, 1.624, 15.149], [3.896, 8.911, 16.02], [7.172, 1.516, 23.689], [0.179, 9.572, 23.717], [0.176, 1.516, 23.678], [8.788, 0.825, 19.73], [3.679, 8.142, 22.181], [7.172, 6.775, 23.66], [8.849, 7.198, 19.523], [3.645, 7.944, 20.055], [9.492, 3.519, 17.946], [0.515, 5.127, 19.46], [8.919, 6.731, 21.702], [7.181, 9.571, 23.723], [2.613, 5.41, 17.72], [7.732, 1.234, 18.086], [8.813, 9.25, 18.797], [1.926, 5.482, 23.29], [0.278, 7.813, 20.028], [7.172, 2.888, 22.214], [1.979, 7.878, 17.979], [7.427, 9.753, 17.319], [8.924, 5.482, 23.292], [1.673, 6.161, 15.002], [0.949, 9.086, 15.772], [5.43, 0.22, 23.306], [1.93, 1.478, 21.726], [4.703, 10.068, 14.644], [8.927, 9.259, 21.9], [1.93, 0.22, 23.303], [3.752, 0.135, 19.844], [1.999, 1.188, 19.525], [3.775, 9.165, 18.352], [4.718, 7.268, 17.868], [7.516, 7.31, 12.137], [7.693, 4.835, 11.548], [0.704, 2.602, 13.587], [7.945, 5.396, 16.328], [0.304, 6.91, 13.635], [3.034, 6.937, 16.461], [9.282, 10.083, 16.449], [8.65, 2.376, 15.745], [0.076, 2.578, 20.124], [7.629, 5.606, 19.226], [6.268, 2.272, 10.543], [4.34, 3.934, 10.475], [6.05, 5.477, 15.595], [6.03, 9.052, 13.554], [0.549, 8.768, 12.972], [7.467, 3.829, 18.317], [4.898, 2.075, 17.746], [2.155, 10.408, 17.918]]}, "structure_after_r2SCAN": {"cell_angstrom": [10.5, 10.5, 29.0], "elements": "Si O Si Si Si O O Si O O Si O O O O O Si O Si O O O O Si O Si Si O O O O Si O O O Si Si Si O O O Si Si Si Si O Si O O O O O O Si O O Si O O O O O O O O O Si O O Si O O Hf Hf O O O O Hf O Hf O O O O O O O Hf O O O O Hf Hf O O O Hf Hf O O Hf Hf O O O Hf O O O O O O O Hf Hf O Hf O O O O O O O O Hf O Hf O Hf Hf O O Hf O Hf O Hf O Hf Hf O O O Sc O Sc Sc O Hg O O Hg Hg Hg O O Sc O O", "tags": "000101000001100001110101011000110100001110110110101011000011010011101011212221211122111211212222122122212211221122212211112211121211211221221111111111111111111111", "positions_angstrom": [[4.517, 4.554, 6.258], [3.075, 4.313, 6.951], [4.161, 9.939, 6.275], [7.064, 8.735, 12.513], [8.043, 7.101, 6.34], [4.08, 0.231, 10.313], [4.951, 3.144, 5.601], [3.866, 0.668, 8.756], [1.1, 3.578, 8.618], [8.564, 9.489, 8.706], [5.426, 1.963, 6.618], [9.68, 9.525, 10.918], [0.421, 0.562, 12.682], [9.339, 2.092, 8.346], [1.422, 2.11, 6.51], [8.844, 5.83, 5.744], [1.598, 0.598, 7.091], [8.236, 9.389, 13.458], [3.326, 9.552, 11.203], [8.118, 1.176, 10.396], [9.036, 8.365, 6.402], [5.916, -0.153, 15.705], [6.899, 2.22, 7.184], [-0.217, 3.081, 18.571], [2.257, 0.732, 8.57], [6.6, 6.027, 11.31], [8.307, 10.08, 10.221], [7.51, 6.721, 7.838], [4.508, 1.939, 7.972], [8.569, 0.456, 6.449], [3.329, 5.558, 10.072], [8.107, 6.27, 16.074], [5.689, 4.797, 7.364], [5.144, 5.92, 12.039], [2.621, 10.382, 6.055], [6.006, 6.187, 8.137], [9.541, 4.578, 6.459], [8.461, 1.982, 6.965], [2.652, 6.288, 12.518], [6.106, 6.127, 9.75], [7.029, 9.438, 11.041], [9.264, 9.726, 7.239], [5.136, 1.281, 16.03], [3.738, 6.479, 11.316], [1.624, 3.633, 7.065], [1.751, 9.494, 10.778], [0.511, 9.688, 11.779], [5.227, 0.574, 5.803], [3.928, 8.06, 10.954], [0.638, 4.596, 6.2], [3.298, 9.956, 12.753], [5.017, 7.252, 7.416], [8.73, 6.198, 14.633], [2.382, 5.175, 13.66], [9.304, 4.631, 8.093], [4.519, 5.859, 5.267], [5.155, 7.275, 5.79], [0.322, 10.137, 7.284], [9.096, 6.508, 17.358], [3.985, 1.106, 14.927], [6.736, 7.377, 5.406], [1.2, 2.345, 18.039], [4.384, 8.617, 5.368], [4.37, 9.854, 7.914], [10.009, 5.735, 12.08], [9.766, 3.612, 10.535], [9.14, 4.425, 11.816], [8.979, 3.137, 5.943], [3.663, 5.157, 14.714], [10.008, 3.449, 8.978], [6.257, 2.476, 15.923], [9.25, 3.344, 13.015], [3.14, 2.332, 21.92], [1.51, 5.935, 19.247], [8.384, 0.921, 21.434], [3.142, 0.959, 23.394], [1.393, 3.45, 21.618], [5.005, 4.157, 17.929], [-0.358, 2.335, 21.915], [6.632, 2.03, 19.593], [4.952, 0.543, 19.394], [6.973, 7.451, 16.188], [4.889, 0.921, 21.434], [3.138, 6.219, 23.365], [3.197, 2.018, 19.785], [1.919, 3.716, 13.21], [6.569, -0.456, 19.992], [1.395, 8.706, 21.606], [4.979, 5.849, 19.243], [3.201, 4.737, 19.706], [6.641, 3.78, 23.438], [-0.261, -0.532, 19.395], [3.137, 3.777, 23.44], [-0.356, 7.59, 21.886], [4.889, 4.928, 23.004], [8.389, 3.447, 21.623], [6.454, 7.296, 19.766], [3.147, 9.016, 23.424], [8.394, -0.335, 23.012], [9.858, 9.987, 14.372], [4.889, 3.447, 21.628], [-0.357, 3.78, 23.433], [6.644, 7.586, 21.89], [3.22, 3.345, 18.244], [-0.36, 6.219, 23.358], [4.886, 6.174, 21.412], [5.098, 9.422, 18.015], [-0.182, 8.563, 17.813], [4.898, 8.704, 21.609], [1.393, 6.179, 21.408], [10.076, 1.443, 14.944], [3.356, 8.469, 15.786], [6.638, 0.962, 23.395], [-0.355, 9.017, 23.424], [-0.357, 0.961, 23.385], [8.324, 0.209, 19.518], [3.145, 7.587, 21.888], [6.638, 6.22, 23.366], [8.266, 6.57, 19.294], [3.12, 7.352, 19.729], [8.989, 3.126, 17.636], [0.067, 4.523, 19.235], [8.385, 6.176, 21.409], [6.647, 9.016, 23.429], [2.147, 4.835, 17.413], [7.684, 0.607, 17.622], [8.288, 8.643, 18.576], [1.392, 4.928, 22.997], [-0.229, 7.258, 19.64], [6.638, 2.333, 21.921], [1.485, 7.294, 17.64], [6.874, 9.167, 17.12], [8.39, 4.927, 22.999], [1.322, 5.939, 14.661], [-0.23, 8.45, 15.61], [4.896, -0.335, 23.013], [1.397, 0.923, 21.432], [4.256, 9.619, 14.457], [8.393, 8.704, 21.607], [1.396, -0.335, 23.01], [3.149, -0.463, 19.546], [1.423, 0.644, 19.287], [3.216, 8.621, 18.037], [4.249, 6.738, 17.579], [7.408, 7.199, 12.064], [7.546, 4.719, 11.474], [0.421, 2.441, 13.37], [7.3, 4.845, 16.29], [-0.234, 6.792, 13.691], [2.753, 6.326, 16.235], [8.957, 9.8, 16.391], [8.228, 2.117, 15.414], [-0.486, 1.972, 19.775], [7.044, 4.992, 19.124], [6.335, 2.162, 10.561], [4.367, 3.762, 10.342], [5.563, 4.941, 15.286], [5.706, 8.802, 13.353], [0.426, 8.669, 13.077], [6.959, 3.371, 18.011], [4.466, 1.526, 17.516], [1.493, 9.83, 17.678]]}, "run_times": ["melt and quench of 2 cells with the learned potential PET-MAD, 64 runs (162 atoms): 2,800 to 8,957 s each on 4 vCPUs (AMD EPYC, Intel Xeon).", "r²SCAN relaxation, 122 runs (162 atoms): 133 to 1,452 s each on 16 vCPUs (AMD EPYC, Intel Xeon).", "HSE06 single point, 2 runs (162 atoms): 422 to 810 s each on 16 vCPUs (AMD EPYC, Intel Xeon)."]}